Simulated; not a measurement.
{"material": "amorphous SiO₂/largely crystalline HfO₂ with an oxide layer of Y", "family": "dipole layers between amorphous silica and largely crystalline hafnia", "design": {"dopant": "Y", "codopant": null, "share": 50}, "added_cations_1e14_per_cm2": {"Y": 7.26}, "method": "Learned potentials made this structure. NEP89 quenched the two films, and PET-MAD relaxed them, and then, with every mass set to 25 u, melted the middle of the stack at 5000 K, held it at 3200 K for 4.5 ps, cooled it to 1400 K in 9 ps and then to 100 K, and relaxed it. r²SCAN at 500 eV (PAW, Γ point, dipole correction) then relaxed it for up to 12 steps, towards 0.12 eV/Å. Atoms tagged 0 stayed where the potentials put them, and those tagged 2 moved as one body. The undoped stacks' and crystalline oxides' values were calculated beforehand in the DFT code, with the same PAW files. A threshold shift is the vacuum step of a blank, which is the same stack with a layer of HfO₂, less this stack's.", "check_against_measurements": "This method missed its check: for six elements, differences between mean shifts were 0.32 V off, where 0.25 was allowed and predicting no change gives 0.44. That supports a large change's direction, and not its size. The other quantities are unchecked. Measured with Y alone, in other stacks: −0.14 V for 0.1 nm of its oxide, and −0.22 V for 0.7 nm (Zheng et al., IEEE Transactions on Electron Devices, 2022).", "limits": "There is no silicon channel, gate metal or fixed charge, and the layer was put at the interface by hand. The potentials have no explicit long-range electrostatics. PET-MAD's energies favour large dipoles more than r²SCAN's do, so it probably exaggerates differences between layers. The slab's free faces can set its gap. The melt's height is fixed by an assumed volume for each oxide, which the added thickness mostly repeats.", "note": "This is one small glass. Its step scatters from glass to glass by 0.6 to 1.2 V, depending on the layer, so only the mean of many is a prediction. A state's shares are as the DFT code divides it among the atoms, and another division would give other shares.", "zero_of_the_shifts": "The blank only adds HfO₂ to HfO₂, which should shift nothing, yet its vacuum step lies 0.26 ± 0.05 V from that of the stack with no layer, for an unknown cause. So the zero of these shifts is unsure by about that much, and those from the blank were mostly more negative than the measured ones.", "threshold_shift_of_all_cells_V": {"mean": -0.468, "standard_error": 0.07, "cells": 128, "mean_from_the_stack_with_no_layer": -0.203}, "r2SCAN": {"vacuum_step_hafnia_less_silica_eV": -0.845, "slab_gap_eV": 4.18, "highest_filled_state_shares": {"O": 0.91, "Si": 0.0, "Hf": 0.01, "Y": 0.08}, "lowest_empty_state_shares": {"O": 0.4, "Si": 0.0, "Hf": 0.59, "Y": 0.01}, "threshold_shift_V": -1.05, "largest_force_left_eV_per_angstrom": 0.1, "dopants": {"Y": {"effective_coordination_number": 5.94, "oxygen_bond_angstrom": 2.285, "share_of_its_oxygens_on_Si": 0.48, "share_of_its_oxygens_on_Hf": 0.55}}, "Si_O_Si_bridges": 41, "oxygens_on_one_Si": 14, "O_O_bonds": 0}, "structure_from_the_learned_potentials": {"cell_angstrom": [10.5, 10.5, 29.0], "elements": "O O O O Si Si O Si Si Si Si O O Si O O O O Si O O O Si O O O Si Si O Si Si Si Si O O O O Si O O O Si O Si O O O O Si O O O O O O Si Si O Si O O O O O Si O O O O Si O O Hf O O O O O O O O O O O O O O Hf O Hf O Hf O O Hf O O O O O Hf Hf O Hf O O O O O Hf O Hf Hf Hf O Hf O Hf O Hf O O O O O O Hf Hf Hf O Hf O O O Hf Hf Hf O O O O Hf Hf O O O O Y Y O O O Y O Y O O Y Y O O Y O Y", "tags": "11100110101111110100100100100100010101110111101110000011010011101010010111211112112221122211221212112121222222211222121212121112221211212112111211111111111111111111", "positions_angstrom": [[1.492, 3.52, 10.719], [0.866, 7.193, 13.351], [3.792, 2.62, 15.026], [1.158, 9.436, 7.303], [10.282, 9.322, 8.11], [7.86, 6.656, 11.988], [3.796, 10.278, 13.465], [3.871, 9.848, 6.618], [2.267, 2.51, 14.544], [7.702, 5.45, 6.569], [3.778, 0.235, 9.542], [4.425, 6.616, 11.305], [1.053, 6.3, 10.787], [0.445, 0.608, 16.048], [1.074, 8.994, 11.769], [7.638, 2.621, 12.833], [6.388, 6.367, 6.37], [8.173, 9.319, 14.713], [8.786, 3.986, 8.962], [4.925, 8.612, 6.448], [10.228, 4.667, 9.201], [4.45, 1.598, 8.939], [5.206, 7.167, 7.13], [9.291, 7.408, 11.629], [5.641, 7.363, 8.696], [8.546, 9.056, 5.53], [4.064, 6.048, 12.838], [4.771, 2.083, 7.426], [7.656, 3.997, 5.834], [1.155, 4.897, 9.904], [1.164, 9.407, 5.692], [3.706, 4.853, 8.026], [9.131, 0.048, 5.932], [4.838, 5.006, 9.246], [3.899, 6.18, 7.09], [8.236, 3.546, 10.412], [9.299, 10.493, 7.562], [8.515, 3.668, 12.021], [6.392, 10.122, 12.935], [5.308, 5.353, 13.57], [9.624, 7.906, 7.649], [0.906, 10.28, 10.732], [2.782, 5.043, 12.901], [6.783, 8.891, 13.973], [4.649, 10.272, 10.845], [0.422, 7.996, 5.283], [2.272, 0.371, 10.152], [6.922, 6.392, 10.688], [5.436, 6.352, 10.005], [3.931, 3.467, 7.194], [6.352, 2.299, 7.294], [4.395, 0.877, 6.382], [0.125, 0.099, 5.226], [2.744, 9.601, 5.433], [5.647, 8.789, 15.113], [0.853, 2.567, 11.857], [9.46, 7.758, 6.013], [0.235, 1.094, 11.407], [7.792, 2.586, 6.64], [8.871, 6.288, 5.793], [8.251, 5.185, 12.555], [5.074, 1.89, 12.517], [7.094, 7.548, 13.097], [8.246, 1.367, 5.65], [4.941, 0.322, 12.405], [8.867, 2.793, 7.851], [1.936, 2.195, 12.986], [2.251, 5.004, 8.724], [7.91, 5.144, 8.174], [0.408, 7.398, 11.818], [3.472, 9.816, 8.205], [10.443, 9.548, 9.672], [1.988, 2.45, 18.487], [3.228, 5.907, 20.064], [1.536, 9.422, 23.771], [8.015, 6.085, 16.404], [0.674, 4.085, 17.921], [10.478, 6.021, 15.411], [5.796, 5.913, 19.895], [6.779, 5.924, 23.774], [3.192, 9.432, 19.977], [1.877, 1.088, 15.342], [1.851, 7.672, 21.954], [9.594, 9.427, 23.722], [9.59, 5.931, 23.729], [8.476, 9.464, 20.153], [3.19, 4.08, 18.231], [5.631, 0.674, 23.343], [4.381, 4.181, 21.761], [8.223, 5.927, 22.252], [6.003, 7.663, 17.97], [4.7, 7.589, 19.717], [4.381, 0.674, 21.756], [7.107, 4.176, 21.958], [7.267, 5.861, 18.231], [7.106, 0.675, 21.958], [5.878, 4.437, 17.843], [4.337, 5.934, 23.719], [8.509, 5.956, 19.971], [8.62, 7.989, 18.097], [5.635, 4.176, 23.346], [4.591, 0.654, 19.595], [7.105, 7.676, 21.961], [4.712, 4.171, 19.582], [1.854, 0.674, 21.954], [9.633, 0.675, 21.768], [9.593, 2.425, 23.723], [6.78, 9.426, 23.774], [1.852, 4.178, 21.949], [2.969, 9.423, 22.238], [4.338, 9.426, 23.711], [9.688, 0.715, 19.621], [2.071, 9.295, 18.245], [0.388, 0.674, 23.349], [9.632, 4.178, 21.769], [5.631, 7.675, 23.347], [0.694, 0.723, 17.673], [0.389, 4.174, 23.35], [0.51, 5.897, 19.754], [0.386, 7.672, 23.352], [0.503, 9.508, 19.617], [1.535, 5.92, 23.772], [5.697, 0.241, 17.83], [1.536, 2.427, 23.765], [8.513, 4.064, 18.098], [3.205, 2.34, 20.115], [9.808, 4.113, 19.64], [2.972, 5.925, 22.241], [8.221, 9.426, 22.25], [4.338, 2.426, 23.71], [2.003, 5.843, 18.325], [6.78, 2.425, 23.77], [8.559, 2.409, 20.16], [3.185, 0.765, 18.02], [8.223, 2.425, 22.249], [9.951, 7.694, 19.619], [2.97, 2.427, 22.236], [5.68, 2.367, 19.48], [0.522, 2.336, 19.803], [9.634, 7.672, 21.768], [2.673, 5.966, 16.281], [1.754, 5.668, 14.56], [7.147, 9.431, 18.538], [4.38, 7.674, 21.758], [3.349, 7.581, 18.203], [3.467, 7.212, 13.937], [0.324, 9.576, 15.545], [4.423, 7.347, 16.169], [5.744, 3.287, 14.052], [0.794, 7.641, 17.908], [10.078, 3.387, 12.426], [9.831, 1.654, 15.593], [4.349, 0.412, 15.87], [5.765, 9.394, 20.001], [9.382, 7.762, 16.002], [1.291, 3.714, 15.015], [3.006, 9.105, 16.179], [9.504, 4.19, 16.072], [6.948, 2.378, 17.541], [7.671, 3.256, 15.497], [6.199, 1.333, 15.455], [2.143, 9.056, 14.07], [8.344, 0.57, 18.09], [8.046, 1.163, 14.43]]}, "structure_after_r2SCAN": {"cell_angstrom": [10.5, 10.5, 29.0], "elements": "O O O O Si Si O Si Si Si Si O O Si O O O O Si O O O Si O O O Si Si O Si Si Si Si O O O O Si O O O Si O Si O O O O Si O O O O O O Si Si O Si O O O O O Si O O O O Si O O Hf O O O O O O O O O O O O O O Hf O Hf O Hf O O Hf O O O O O Hf Hf O Hf O O O O O Hf O Hf Hf Hf O Hf O Hf O Hf O O O O O O Hf Hf Hf O Hf O O O Hf Hf Hf O O O O Hf Hf O O O O Y Y O O O Y O Y O O Y Y O O Y O Y", "tags": "11100110101111110100100100100100010101110111101110000011010011101010010111211112112221122211221212112121222222211222121212121112221211212112111211111111111111111111", "positions_angstrom": [[1.408, 3.375, 10.556], [0.833, 7.027, 13.277], [3.862, 2.286, 14.882], [1.158, 9.436, 7.303], [10.282, 9.322, 8.11], [7.903, 6.49, 11.862], [3.886, 10.064, 13.296], [3.871, 9.848, 6.618], [2.372, 2.183, 14.318], [7.702, 5.45, 6.569], [3.793, 0.22, 9.523], [4.541, 6.516, 11.232], [1.08, 6.204, 10.757], [0.495, 0.262, 15.756], [1.092, 8.867, 11.703], [7.677, 2.445, 12.663], [6.388, 6.367, 6.37], [8.226, 9.06, 14.494], [8.786, 3.986, 8.962], [4.925, 8.612, 6.448], [10.209, 4.706, 9.151], [4.45, 1.598, 8.939], [5.206, 7.167, 7.13], [9.297, 7.302, 11.53], [5.641, 7.363, 8.696], [8.546, 9.056, 5.53], [4.116, 5.839, 12.681], [4.771, 2.083, 7.426], [7.656, 3.997, 5.834], [1.14, 4.827, 9.859], [1.164, 9.407, 5.692], [3.706, 4.853, 8.026], [9.131, 0.048, 5.932], [4.89, 4.948, 9.176], [3.899, 6.18, 7.09], [8.294, 3.465, 10.382], [9.299, 10.493, 7.562], [8.584, 3.536, 11.979], [6.474, 9.934, 12.751], [5.29, 5.159, 13.55], [9.624, 7.906, 7.649], [0.927, 10.194, 10.719], [2.839, 4.835, 12.604], [6.818, 8.687, 13.784], [4.72, 10.156, 10.718], [0.422, 7.996, 5.283], [2.295, 0.319, 10.178], [7.012, 6.195, 10.55], [5.51, 6.272, 9.928], [3.931, 3.467, 7.194], [6.352, 2.299, 7.294], [4.395, 0.877, 6.382], [0.125, 0.099, 5.226], [2.744, 9.601, 5.433], [5.677, 8.561, 14.9], [0.882, 2.436, 11.757], [9.46, 7.758, 6.013], [0.189, 0.976, 11.386], [7.792, 2.586, 6.64], [8.871, 6.288, 5.793], [8.319, 5.056, 12.498], [5.143, 1.726, 12.404], [7.05, 7.334, 12.923], [8.246, 1.367, 5.65], [5.019, 0.162, 12.274], [8.867, 2.793, 7.851], [2.091, 2.016, 12.726], [2.251, 5.004, 8.724], [7.91, 5.144, 8.174], [0.405, 7.291, 11.753], [3.472, 9.816, 8.205], [10.445, 9.499, 9.666], [2.092, 2.031, 18.152], [3.342, 5.462, 19.694], [1.641, 8.975, 23.388], [8.065, 5.693, 16.017], [0.777, 3.661, 17.59], [10.565, 5.619, 15.187], [5.909, 5.481, 19.519], [6.884, 5.476, 23.391], [3.312, 9.0, 19.615], [1.914, 0.719, 14.998], [1.956, 7.224, 21.571], [9.699, 8.98, 23.338], [9.695, 5.484, 23.346], [8.581, 9.019, 19.773], [3.293, 3.649, 17.86], [5.736, 0.227, 22.96], [4.486, 3.734, 21.378], [8.328, 5.48, 21.869], [6.106, 7.242, 17.6], [4.821, 7.161, 19.349], [4.486, 0.227, 21.373], [7.211, 3.729, 21.575], [7.369, 5.428, 17.854], [7.21, 0.228, 21.575], [5.977, 4.001, 17.467], [4.442, 5.487, 23.336], [8.614, 5.534, 19.599], [8.721, 7.552, 17.722], [5.74, 3.728, 22.963], [4.702, 0.223, 19.245], [7.21, 7.228, 21.578], [4.812, 3.749, 19.209], [1.959, 0.227, 21.571], [9.738, 0.228, 21.385], [9.698, 1.978, 23.34], [6.884, 8.978, 23.391], [1.956, 3.731, 21.566], [3.074, 8.976, 21.855], [4.443, 8.979, 23.328], [9.807, 0.278, 19.245], [2.178, 8.856, 17.902], [0.493, 0.226, 22.966], [9.737, 3.731, 21.386], [5.735, 7.228, 22.964], [0.784, 0.345, 17.363], [0.494, 3.727, 22.967], [0.616, 5.47, 19.406], [0.491, 7.225, 22.969], [0.601, 9.076, 19.257], [1.64, 5.473, 23.389], [5.82, -0.166, 17.515], [1.64, 1.98, 23.382], [8.622, 3.671, 17.75], [3.314, 1.918, 19.752], [9.922, 3.685, 19.281], [3.076, 5.478, 21.858], [8.326, 8.978, 21.867], [4.443, 1.979, 23.327], [2.106, 5.412, 17.985], [6.884, 1.978, 23.387], [8.642, 1.963, 19.748], [3.286, 0.358, 17.686], [8.328, 1.978, 21.866], [10.048, 7.26, 19.245], [3.075, 1.98, 21.853], [5.78, 1.948, 19.148], [0.626, 1.913, 19.47], [9.738, 7.225, 21.385], [2.794, 5.573, 15.964], [1.805, 5.364, 14.304], [7.257, 8.994, 18.172], [4.485, 7.227, 21.375], [3.454, 7.148, 17.86], [3.467, 6.986, 13.721], [0.364, 9.235, 15.267], [4.528, 6.965, 15.834], [5.81, 3.06, 13.99], [0.902, 7.21, 17.56], [10.15, 3.275, 12.418], [9.914, 1.34, 15.302], [4.459, 0.069, 15.634], [5.884, 8.954, 19.644], [9.449, 7.374, 15.638], [1.401, 3.39, 14.768], [3.077, 8.751, 15.93], [9.63, 3.769, 15.759], [7.097, 1.951, 17.287], [7.758, 2.905, 15.243], [6.287, 1.022, 15.212], [2.208, 8.834, 13.894], [8.48, 0.108, 17.705], [8.112, 0.895, 14.148]]}, "run_times": ["melt and quench of 2 cells with the learned potential PET-MAD, 64 runs (164 atoms): 2,638 to 8,267 s each on 4 vCPUs (AMD EPYC, Intel Xeon).", "r²SCAN relaxation, 128 runs (164 atoms): 107 to 719 s each on 16 vCPUs (AMD EPYC, Intel Xeon).", "HSE06 single point, 4 runs (164 atoms): 399 to 619 s each on 16 vCPUs (AMD EPYC, Intel Xeon)."]}